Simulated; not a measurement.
{"formula": "GeTeSe", "space_group": "Immm", "property": "phonon spectrum", "method": {"name": "harmonic phonons by finite displacements in r²SCAN+rVV10", "program": "The DFT code for the forces and phonopy 4.13 for the interpolation, with our own scripts for the force constants and sums", "known_error": "In our tests on crystals that r²SCAN makes metals without moments, the entropy at 298 K was typically 2% from the measured one and at worst 13% too low (13 crystals), the highest optical frequency at Γ, without any longitudinal shift, typically 4% and at worst 14% (14), and the zone's boundary wasn't tested."}, "notes": ["The force constants are from frozen waves at 5 distinct wavevectors, on a superlattice that is at least 7 Å across. The softest waves were calculated again with more k-points.", "The electrons are smeared by 0.15 eV, which weakens any anomaly that comes from the Fermi surface.", "The sums over the modes are given whether or not the crystal survives to each temperature, and leave out anharmonicity, thermal expansion and the electrons' part.", "The k-points can move a metal's low modes far: in our tests a denser mesh raised one by half in one metal, and made a large imaginary one real in another.", "An instability that the Fermi surface causes between the calculated wavevectors could be missed, as could a weak one to a uniform strain.", "The Debye temperature is that of a Debye spectrum with the same mean frequency, and can lie far from the usual one, which rests on the sound waves.", "Wavevectors q are in the reciprocal axes of the conventional cell.", "The values leave out spin–orbit coupling."], "caution": "Some of these results are doubtful; see the notes after them.", "values": {"has_imaginary_modes": null, "highest_frequency_cm-1": 287, "optical_frequencies_at_gamma_cm-1": [21, 38, 54, 57, 79, 92, 96, 146, 156, 197, 207, 208, 232, 266, 287], "frequencies_at_zone_boundary_cm-1": {"q = (0, 1/2, 1/2)": [9, 27, 30, 40, 45, 46, 53, 83, 87, 98, 144, 156, 198, 208, 209, 231, 268, 283], "q = (0, 0, 1)": [19, 21, 30, 35, 39, 54, 55, 80, 81, 106, 143, 160, 199, 208, 209, 231, 271, 284], "q = (1/2, 0, 1/2)": [21, 51, 54, 68, 74, 98, 105, 106, 125, 125, 142, 154, 199, 227, 238, 240, 240, 248], "q = (1/2, 1/2, 0)": [42, 51, 55, 66, 75, 97, 100, 107, 122, 126, 141, 156, 200, 227, 238, 238, 241, 245]}, "dispersion_cm-1": {"(ζ, 0, 0)": {"ζ = 0": [0, 0, 0, 21, 38, 55, 57, 79, 92, 96, 146, 156, 197, 207, 208, 232, 266, 287], "ζ = 1/4*": [9, 17, 44, 65, 71, 82, 87, 94, 109, 112, 139, 148, 198, 221, 226, 236, 248, 267], "ζ = 1/2*": [21, 50, 55, 67, 75, 97, 105, 107, 125, 127, 141, 155, 199, 226, 240, 240, 240, 247], "ζ = 3/4*": [25, 49, 49, 66, 76, 77, 84, 99, 100, 105, 136, 152, 199, 227, 228, 235, 249, 266], "ζ = 1": [19, 21, 30, 35, 39, 54, 55, 80, 81, 106, 143, 160, 199, 208, 209, 231, 271, 284]}, "(0, ζ, 0)": {"ζ = 0": [0, 0, 0, 21, 38, 55, 57, 79, 92, 96, 146, 156, 197, 207, 208, 232, 266, 287], "ζ = 1/4*": [4, 18, 24, 27, 39, 52, 55, 81, 91, 96, 145, 156, 197, 208, 208, 232, 267, 285], "ζ = 1/2*": [10, 27, 33, 42, 43, 45, 53, 82, 88, 97, 144, 156, 198, 208, 208, 231, 268, 283], "ζ = 3/4*": [16, 24, 38, 38, 39, 50, 54, 80, 84, 103, 143, 159, 199, 208, 209, 231, 270, 283], "ζ = 1": [19, 21, 30, 35, 39, 54, 55, 80, 81, 106, 143, 160, 199, 208, 209, 231, 271, 284]}, "(0, 0, ζ)": {"ζ = 0": [0, 0, 0, 21, 38, 55, 57, 79, 92, 96, 146, 156, 197, 207, 208, 232, 266, 287], "ζ = 1/4*": [3, 5, 20, 21, 39, 52, 57, 79, 91, 98, 146, 156, 197, 207, 209, 232, 267, 286], "ζ = 1/2*": [8, 14, 21, 37, 42, 47, 56, 78, 88, 101, 145, 158, 198, 208, 209, 231, 269, 285], "ζ = 3/4*": [15, 21, 24, 40, 41, 50, 55, 78, 85, 105, 143, 159, 198, 208, 209, 231, 270, 284], "ζ = 1": [19, 21, 30, 35, 39, 54, 55, 80, 81, 106, 143, 160, 199, 208, 209, 231, 271, 284]}}, "density_of_states": {"bin_width_cm-1": 20, "percent_of_modes": [1, 9, 12, 10, 13, 6, 6, 9, 0, 6, 4, 14, 5, 4, 1]}, "mean_frequency_cm-1": 133, "mean_frequency_by_element_cm-1": {"Ge": 180, "Te": 95, "Se": 124}, "debye_temperature_of_the_mean_frequency_K": 255, "widest_gap_cm-1": 37, "branch_groups": [{"branches": 10, "range_cm-1": [0, 127], "kinetic_energy_percent": {"Te": 44, "Se": 38, "Ge": 19}}, {"branches": 2, "range_cm-1": [135, 160], "kinetic_energy_percent": {"Te": 49, "Se": 43}}, {"branches": 1, "range_cm-1": [197, 200], "kinetic_energy_percent": {"Ge": 74, "Te": 25}}, {"branches": 5, "range_cm-1": [207, 287], "kinetic_energy_percent": {"Ge": 65, "Se": 27}}], "zero_point_energy_meV_per_atom": 24.7, "vibrational_free_energy_meV_per_atom": {"50 K": 23, "100 K": 16, "200 K": -11, "298 K": -50, "600 K": -211, "1000 K": -485}, "vibrational_entropy_J_per_K_mol_atoms": {"50 K": 8.4, "100 K": 18.5, "200 K": 32.9, "298 K": 42.2, "600 K": 59.2, "1000 K": 71.8}, "isochoric_heat_capacity_J_per_K_mol_atoms": {"50 K": 11.1, "100 K": 18.1, "200 K": 22.7, "298 K": 23.8, "600 K": 24.7, "1000 K": 24.8}, "isochoric_specific_heat_at_298_K_J_per_g_K": 0.256, "mean_on_site_force_constant_N_per_m": {"Ge": 166, "Te": 96, "Se": 94}, "rms_displacement_along_one_axis_at_298_K_Å": null, "rms_displacement_along_one_axis_at_0_K_Å": null, "rms_displacement_by_axis_at_298_K_Å": null}, "structure": {"cell": {"a": 3.752, "b": 7.76, "c": 12.373}, "sites": [["Ge", "4i", 0, 0, 0.1351], ["Te", "4g", 0, 0.2572, 0], ["Se", "4j", 0.5, 0, 0.2585]], "relaxed_in": "r²SCAN+rVV10", "starting_structure": "a calculated one from the Alexandria database"}, "ground_state": {"method": "r²SCAN+rVV10", "program": "dft", "energy_above_hull_meV_per_atom": 65, "magnetic_order": "none"}, "notes_on_the_results": {"notes": ["No mode is imaginary at the wavevectors that were calculated. Between them the interpolation dips to 12i cm⁻¹ in a few modes, which is probably its own error. Calculated directly at q = (1/8, 1/8, 0), where it gave 7i, the lowest mode is 12 cm⁻¹.", "The zone's boundary is listed only where a wave doubles the cell. The softest mode there has 46% of its kinetic energy on Te, 28% on Se and 27% on Ge, and moves the atoms mostly along a.", "The displacements are unsettled and may be far off, and the sums at 50 to 200 K are less sure than the rest, since they rest on the longest waves, which the interpolation makes too soft.", "A mode at Γ or on the zone's boundary is too soft, beside the calculation's noise, to be sure of its frequency or that it's real.", "The dispersion's lines are in the reciprocal axes of the conventional cell, and run from Γ up to the wave that doubles the primitive cell. A point with * is interpolated, which is least sure for the lowest branches, and can make a real mode imaginary. On a superlattice under 10 Å across, a low mode with * can be off by half or more, as one was in our test of HfVGe. Here the interpolation may well make the lowest modes too soft."]}, "run_times": {"this_property": ["r²SCAN+rVV10 single point, 50 runs: from 10 s (6 atoms, 512 k-points) to 4.0 min (48 atoms, 72 k-points) on 16 vCPUs, summing to 51 min.", "r²SCAN+rVV10 single point (6 atoms, 576 k-points): 32 s on 4 vCPUs (AMD EPYC).", "phonopy, phonon spectrum and thermal properties from given force constants (6 atoms): 1 s on 4 vCPUs (Intel Xeon).", "phonopy, phonon density of states from given force constants (6 atoms): 2 s on 4 vCPUs (Intel Xeon).", "phonopy, phonon dispersion from given force constants (6 atoms): 2 s on 4 vCPUs (Intel Xeon).", "Together these used 14 vCPU-hours."]}}